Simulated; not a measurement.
{"formula": "Tl2VCl6", "space_group": "I4/mmm", "property": "refractive index and optical absorption", "method": {"name": "r²SCAN+U+rVV10 by independent particles, moved to HSE06's gap, without excitons, local fields, phonons or spin–orbit coupling", "program": "dft", "known_error": "We have no test on magnets, and in our tests on 54 other crystals with direct gaps over 1.2 eV, it missed the refractive index measured below the gap by 3% on average."}, "notes": ["Those differ slightly, which adds to the error of any difference between the runs, and can by itself fail a check.", "In a magnet one shift for all transitions is crude, and those within an ion's own shell, which colour many such crystals, are missing. With Tl, spin–orbit coupling could lower the edge by anything from almost nothing to about 1.2 eV, and no value from this spectrum is corrected for that. If p, d or f levels of Tl form a band edge, spin–orbit coupling mixes them, which can brighten a weak or forbidden transition, though not one that parity forbids.", "Spin–orbit coupling, which is left out, may change the gap and this spectrum.", "HSE06 can hold up moments and open a false gap in a compound that is really a metal, as many with one d electron or a mixed valence are.", "The onsets share the error of HSE06's gap. In our tests on 44 magnetic insulators of 3d metals, HSE06 missed the measured gap, mostly an edge of absorption, by 0.7 eV on average, and was usually too wide.", "The remaining notes are on the crystal's structure and ground state.", "In our tests on five chlorides and bromides, the gap in r²SCAN with a U was up to 1.5 eV too narrow.", "r²SCAN+U+rVV10 can choose the wrong magnetic order, or give one to a crystal that really has none.", "A U can give moments to a compound with one d electron that really has none, as it does the metal SrVO₃, and VO₂, whose ions really pair."], "caution": "Some of these results are doubtful; see the notes after them.", "values": {"refractive_index_at_long_wavelengths": 2.22, "electronic_permittivity": 4.95, "refractive_index_at_589_nm": 2.44, "refractive_index_at_589_nm_by_polarisation": {"across c": 2.41, "along c": 2.5}, "birefringence_at_long_wavelengths": 0.05, "birefringence_at_589_nm": 0.225, "abbe_number": null, "onset_of_direct_absorption_at_1_per_μm_eV": 1.9, "onset_above_band_gap_eV": 0.09, "onset_of_direct_absorption_at_10_per_μm_eV": 2.58, "direct_absorption_at_589_nm_per_μm": 4.9, "efficiency_of_an_ideal_solar_cell_0.5_μm_thick_by_direct_absorption_percent": 23.1}, "structure": {"cell": {"a": 6.87, "c": 9.522}, "sites": [["Tl", "4d", 0, 0.5, 0.25], ["V", "2a", 0, 0, 0], ["Cl", "4e", 0, 0, 0.2412], ["Cl", "8h", 0.2387, 0.2387, 0]], "relaxed_in": "r²SCAN+U+rVV10 (U = 1 eV on V)", "starting_structure": "a calculated one from the Alexandria database"}, "ground_state": {"method": "r²SCAN+U+rVV10", "program": "dft", "energy_above_hull_meV_per_atom": 0, "magnetic_order": "ferromagnetic", "kind_of_order_is_decided_in_this_method": false}, "notes_on_the_results": {"notes": ["Every transition is moved up by 0.86 eV, which makes the least direct gap 1.82 eV, as in HSE06. That is also its band gap. The calculated cell, of 18 atoms, is nearly 2 copies of a smaller one, whose bands it folds together, so the least direct gap here may be an indirect gap of that smaller cell.", "The transition across r²SCAN+U+rVV10's least direct gap is forbidden or nearly so: its Kane energy 2|p|²/m is under 0.01 eV. The first transition at that point whose mean Kane energy is 1 eV or more lies 2.14 eV higher.", "The polarisations' onsets lie close together: their spread, from where one reaches 1 per μm to where all do, is 0.04 eV.", "Up to 9 eV, the mean ε₂, smoothed by 0.1 eV, has 5 peaks, of which the lowest in energy and the most prominent are 0.93 at 2.1 eV, 3.1 at 2.9 eV, 2.9 at 3.7 eV and 6.5 at 6.5 eV.", "Light of 589 nm lies above the direct gap, so the index there is the real part of a complex one, which we haven't tested and which can change fast with the wavelength. The mean index rises by 0.2407 from 656 to 486 nm, for an Abbe number of 5.9, which doesn't count, since the crystal absorbs at or near those wavelengths.", "The mean indices, the absorption, its onsets and the efficiency are from n and k averaged over the three principal polarisations, whose permittivities are the eigenvalues of the complex tensor. The electronic permittivity is the mean of those eigenvalues in the static limit, and so needn't be the mean index squared. At 589 nm the three polarisations have indices of 2.42, 2.44 and 2.45, and coefficients 4πk/λ of 2.7, 5.0 and 6.9 per μm. The principal polarisations aren't all linear here, so their indices differ from those of linear ones, which give the birefringence. The calculated state has less symmetry than the space group, so the principal polarisations aren't those that the space group singles out, and this spectrum is that of one domain. A figure across c is from ε averaged over that plane. Where the polarisations differ much, a real film or powder can be far from their mean, depending on its grains' size and orientation.", "Sunlight (AM1.5G) offers 19.1 mA/cm² above the band gap of 1.82 eV, of which a film 500 nm thick on a mirror, with no reflection at its front, absorbs 16.5. With only the radiative loss of a perfect absorber with that gap, a film's efficiency would be 23.1%.", "The order of its orbitals, or a slight distortion, splits polarisations that the given structure makes alike, so the spread of the onsets is unsure, and the birefringence may owe something to that order.", "The remaining notes are on the crystal's structure and ground state.", "The crystal's relaxation began in space group P2_1/c with 18 atoms in the primitive cell, and ended within 0.03 Å of the higher symmetry of space group I4/mmm.", "The magnetic order is undecided, since the lowest states are too close to rank with confidence.", "The gap depends on the order: in r²SCAN+U+rVV10 and on the same k-points, another state, with opposed spins and no net moment, has a gap that is 0.19 eV wider.", "The bands, in both functionals, are those of the cell of 18 atoms that gives the energy. It is made of copies or near copies of a smaller one, of 9 atoms, but a fresh r²SCAN+U+rVV10 run in that ended 0.8 meV per atom higher, with a gap of 0.71 eV on its own k-mesh. Such a difference can come from another state of the electrons, from a slight distortion that is lost, or from the k-mesh.", "A further r²SCAN+U+rVV10 start on the same structure and k-points, with the DFT code's light search for a lower state, ended at the same energy, as far as two builds can be compared. That search tries few states, and is no full test of this one's stability, so there may be a lower one, with other bands.", "The r²SCAN+U+rVV10 runs with spin–orbit coupling give no gap here, since they weren't set up from these bands."]}, "run_times": {"this_property": ["HSE06 single point with band energies (18 atoms, 18 k-points, bands at 7 k-points, spin-polarised): 2.1 min on 16 vCPUs (Intel Xeon).", "PBEsol+U single point, 2 runs (18 atoms, 8 k-points, spin-polarised): 27 to 42 s each on 16 vCPUs (Intel Xeon).", "PBEsol+U search for the lowest filling of the orbitals (18 atoms, 8 k-points, spin-polarised, light settings): 12 min on 16 vCPUs (Intel Xeon).", "HSE06 single point with band energies (18 atoms, 18 k-points, bands at 7 k-points, spin-polarised): 16 min on 16 vCPUs (Intel Xeon).", "r²SCAN+U+rVV10 single point with independent-particle optics, 2 runs (18 atoms, 96 k-points, spin-polarised): 1.9 min (1 k-point for the optics, 37 empty bands) and 19 min (92 empty bands, k·p interpolation between the k-points) on 16 vCPUs (Intel Xeon).", "Together these used 14 vCPU-hours.", "Of these, the runs added for a hybrid functional (methods run: HSE06, PBEsol+U) used 8.3 vCPU-hours.", "Of these, the runs added for an absorption spectrum (methods run: r²SCAN+U+rVV10) used 5.4 vCPU-hours.", "A calculation may also rest on runs that weren't added for it."]}}